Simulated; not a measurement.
{"formula": "K2TlSmI6", "space_group": "R3", "property": "effective masses", "method": {"name": "r²SCAN+rVV10 without spin–orbit coupling or phonons, as the bare bands' conductivity masses, averaged over each edge's carriers at 300 K", "program": "Our DFT code and BoltzTraP2 26.3.1", "known_error": "Without spin–orbit coupling, masses in compounds of Tl, Pb, Bi, Po or At can be far off, and in our tests on two lead chalcogenides were about four times the measured ones or more."}, "notes": ["A carrier's mass is the harmonic mean over directions.", "The distance to the next band is the least at one k-point, among the states within 0.1 eV of the edge.", "Spin–orbit coupling on its heavy atoms can change the masses markedly.", "Real 4f levels, which are left out, can lie within the gap, and then take the place of a band edge.", "Coordinates of k are in the reciprocal axes of the conventional cell.", "The remaining notes are on the crystal's structure and ground state.", "Sm is calculated as trivalent, with its 4f electrons held in the core, so their moment and levels are left out. Its PAW file is pslibrary's, regenerated with an added f projector that was set by agreement with VASP.", "Sm's empty 4f level may really lie below the conduction band, and narrow the gap.", "The gap in r²SCAN+rVV10 is usually too narrow, unless a real 4f level lies inside it.", "With spin–orbit coupling a gap in r²SCAN+rVV10 is usually too narrow, so it needn't be nearer the real one than the gap without.", "The ground state's values with spin–orbit coupling are our DFT code's without it, plus the changes that VASP finds in r²SCAN, since our DFT code can't add it with our PAW files that hold 4f electrons in the core."], "caution": "The crystal's structure or ground state is in some doubt; see the notes after the results.", "values": {"electron_mass_mₑ": 1.2, "electron_masses_by_direction_mₑ": {"in the ab plane": 1.2, "along c": 1.1}, "electron_density_of_states_mass_mₑ": 2.6, "effective_density_of_conduction_states_at_300_K_per_cm3": 1.1e+20, "conduction_bottom_at": "zone-boundary point k = (0.5, 0, 0.5)", "distance_to_the_next_conduction_band_eV": 0.11, "hole_mass_mₑ": 2.1, "hole_masses_by_direction_mₑ": {"in the ab plane": 1.8, "along c": 3.4}, "hole_density_of_states_mass_mₑ": 3.2, "effective_density_of_valence_states_at_300_K_per_cm3": 1.4e+20, "valence_top_at": "near k = (0, 0, 0.8)", "distance_to_the_next_valence_band_eV": 0.34}, "structure": {"cell": {"a": 8.593, "c": 21.727}, "sites": [["K", "3a", 0, 0, 0], ["K", "3a", 0, 0, 0.4843], ["Tl", "3a", 0, 0, 0.2004], ["Sm", "3a", 0, 0, 0.691], ["I", "9b", 0.0157, 0.392, 0.4357], ["I", "9b", 0.0543, 0.6799, 0.271]], "relaxed_in": "r²SCAN+rVV10", "starting_structure": "a calculated one from the Alexandria database"}, "ground_state": {"method": "r²SCAN+rVV10", "program": "our DFT code", "energy_above_hull_meV_per_atom": 53, "magnetic_order_without_4f_moments": "none"}, "notes_on_the_results": {"notes": ["The remaining notes are on the crystal's structure and ground state.", "The ground state's band edges weren't searched for again with spin–orbit coupling, so its gap with that may be too wide."]}, "run_times": {"this_property": ["Our DFT code, r²SCAN+rVV10 single point with band energies, 2 runs (10 atoms, 3×3×3 k-mesh): 19 s (bands at 1 k-point) and 41 s (bands at 23 k-points) on 4 vCPUs (Intel Xeon).", "Our DFT code, r²SCAN+rVV10 single point with band energies, 4 runs (10 atoms, 3×3×3 k-mesh): from 28 s (bands at 189 k-points) to 53 s (bands at 320 k-points) on 16 vCPUs, summing to 2.9 min.", "BoltzTraP2, band interpolation and Boltzmann transport (10 atoms, 5 bands, 441 irreducible k-points): 5 s on 4 vCPUs (AMD EPYC).", "Together these used 50 vCPU-minutes."]}}